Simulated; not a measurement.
{"film": "Mo", "face": "Mo(110)", "precursor": "MoHCp(CO)3", "co_reactants": ["NH3"], "abbreviations": {"CpH": "cyclopentadiene, C5H6", "Cp": "cyclopentadienyl, C5H5"}, "about": "A calculated cycle of thermal atomic layer deposition (ALD), in growth on one face of the film itself, so it says nothing of nucleation on another material. Its values are calculated, and use a measurement only where they say so. The precursor and the process may never have been tried, and volatility wasn't calculated. * marks an adsorbed species, (g) a gas and (s) a solid. Formulas show which atoms are joined, and no multiple bonds.", "caveat": "In rev-vdW-DF2's tests of this slab with Cl, CO and an adatom, a finer k-mesh than the energies' moved an energy of adsorption by up to 0.03 eV (1.5%), a wider cell (where the site was the same) by 0.02 eV (0.8%), and more held layers by 0.02 eV (0.9%), where the percentages are of those energies' mean size. ", "series": ["Thermal ALD on Mo(110) with NH3, in which the metal's precursor changes", "Thermal ALD on Mo(110) from MoHCp(CO)3, in which the co-reactant changes", "Thermal ALD from MoHCp(CO)3 and NH3, in which the film or its face changes"], "conditions": "MoHCp(CO)3 at 10 Pa for 2 s, then NH3 at 100 Pa for 10 s, each followed by 5 s in vacuum.", "method": {"slab": "The slab was cut from the crystal at rev-vdW-DF2's lattice (a = 3.149 Å), and is 6.7 Å thick, with its lowest 50% of atoms held.", "dft": "Plane-wave PAW DFT in our DFT code. Each adsorbed fragment and each step was calculated alone on a slab about 11 to 14 Å wide. Learned potentials proposed poses and paths, and rev-vdW-DF2 gave the structures and the adsorbates' harmonic vibrations. r²SCAN+rVV10, optB88-vdW and RPBE are single points on those. optB88-vdW is close kin to rev-vdW-DF2, so their agreement shows little. RPBE has no dispersion, and can leave a molecule unbound on those structures, which acts as a false barrier to its landing, so its kinetics means little for bulky precursors.", "network": "The steps were listed by rule: the loss of each ligand, the scissions of small fragments, chosen transfers of H and of ligands, and the ways to volatile products. A step outside that list may be faster. A metal complex or silane that any of our cycles doses is taken only in the pose in which it lands, even where a step makes it on the face. Some have a form that is lower by 0.2 to about 2 eV, so such a step can be far too slow. A larger ligand breaks down only by the one or two routes that a rough search with the learned potential PET-MAD found easiest, and takes H in one order. That choice matters: for one Ru precursor, adding other cycles' carbon fragments cut the growth 7 to 600 times, and the precursor's own deposition thousands of times.", "rates": "Harmonic transition-state theory, on the adsorbates' own modes less a saddle's lowest, with those under 50 cm⁻¹ raised to that, and ideal gases with their full entropy. There's no tunnelling, and equivalent paths count once. Diffusion and a molecule's landing in its adsorbed state are assumed to have no barrier. An atom joins or leaves a solid, with no barrier, as a bare adatom. On a flat face a lone one usually lies well above the solid, so the last ligand may leave more easily at a real step or island. A metal atom can also do so with one of the face's O, as at a kink, and in a further run with one halogen. Either can give etching, which may or may not be real. Where DFT's layers of a compound film's own elements, or of Al or Zn, gather into islands, atoms also pass straight between those and the solids, which can speed etching as well as growth, though a step's values are a lone adatom's. Other atoms first have to leave theirs.", "simulation": "Our own mean-field rate equations, with 15 sites a nm² and nothing fitted to measurements, ran from the clean face for up to 100 cycles. Residues can go on building up for thousands, so even a growth that isn't marked as still changing may later fall, or stop. By-products never return, one with a metal, Si or B but no C or H leaves no faster than its vapour pressure in that functional allows (where it isn't also a reactant, and the calculated solids and 100 Pa of O2 can make it up; RPBE's is often many powers of ten above the others', and can give false etching), and the face keeps its structure. In a cycle, residues stay on top and block the face, and a solid that their chemical potentials favour is only noted. The precursor was also run by itself, on the steps that all its cycles on this face share, and once more with its metal's carbides, nitrides, oxides and phosphides free to grow and one atomic layer of the film within reach. Any carbon of its own can also become graphite, with no barrier, in a third such run, and in no other. In those three its own O, and its N except on a nitride, are crowded as its other fragments are. No other solid has a surface of its own, so the model can miss the growth of an oxide that ends a real window. The cycles ended sooner only where they repeated exactly, or were very slow to integrate. Any others are marked as still changing if their deposit varied by over 5% plus 0.005 atoms a nm² in the last 30, unless they swing. A swing's mean can depend on the time steps. Bare foreign adatoms that are under 1e-20 a site name no solid, unless the face also holds islands of them, or bare carbon chains.", "crowding": "A fragment's binding weakens as in DFT's layers of it, or of one with the same two or more atoms other than H, and steeply beyond the densest, which a small cell can make too sharp for a large ligand. Any other, and NH3, is raised by the layer's spreading pressure times its van der Waals footprint, and if it's volatile by at most its binding. Any attraction in DFT's layers is left out, unless single atoms gather into islands. A gas with a calculated vapour pressure counts as volatile above 1e-4 Pa, a sharp switch that can itself start or stop the growth. Only this cycle's own layers lend their curves, so another cycle on this face may crowd the same fragment differently. A molecule that may lie on top of the layer takes almost no room, so one that evaporates slowly can pile up past a layer. A metal complex's saddle is raised as its reactants are, and any other by the mean of its two sides. There are no hydrogen bonds between unlike species, so NH3 and H2O are hindered too much. In 5678 of our rev-vdW-DF2 calculations of a fragment or a saddle in a layer of another, made after this rule was chosen, the mean rise was 0.52 eV, and 0.80 eV by this rule, whose mean error was 0.50 eV (77% of the rises' mean size). 40% of those layers were of O, CO, Cl or F, and 75% on pure metals. A full layer can jam, since a step's products need their whole size in it, which can give a false lack of growth. Growth can be very sensitive to those sizes: making one residue 7% smaller cut one cycle's a hundredfold, and giving fragments that differ only in H their own sizes, in place of one, moved some onsets by over 200 K, in several functionals alike. The model also assumes that H crowds only H, that bare metal atoms crowd only each other, that a co-reactant's own O, N, halogen, Si, B, Al or Zn species crowd only each other (but for O beside a halide or oxide precursor), and that all the rest crowd each other. In DFT's layers those groups do crowd each other. The assumption stands in for a real layer's defects and for reactions on top of it, so the groups' amounts can add up to more than a real face holds. One further run has a single group. Where a layer was calculated in two cells, and its lone fragment binds more strongly in the wider one than in the narrower, that gain is left out, as is any smaller repulsion."}, "checks_against_measurements": ["This model missed our pass mark against published processes (70% of each outcome right, and temperatures within 50 K, better than guessing their median and 75% in order). So did an earlier version, whose cases guided its changes. It ran at its own doses, on flat faces, and is fitted to no case, but wasn't built blind to any. Growth counted, self-limited or not, at any temperature that the paper tried, unless one foreign solid stayed favoured. The figures are rev-vdW-DF2's. Its new cases are too few for a pass. Of 6 processes that grew the metal, it grew it in 3, but all of those are just old cases with one more dose. In 6 that grew an oxide or a nitride, it grew no metal, but nothing else either. For 7 precursors, its temperatures of decomposition were a mean 219 K from the published ones (42% of the absolute temperature; +162 K with its sign), or 120 K (23%; +40 K) if their carbon can become graphite, against 85 K for guessing their median. Many of the published ones are only upper bounds, and one is disputed. On the old cases, which are no test of the changes, it grew the metal in 19 of the 24 that did (RPBE in 4, and rev-vdW-DF2 in 2 if every adsorbate crowds every other), and wrongly in 3 of the 11 that didn't. It was off by 78 K (16%; +58 K) in 18 lowest reported temperatures of growth, against 47 K for guessing, and by 267 K (50%; +255 K) in 8 of decomposition, or 126 K (24%; +37 K) with graphite, against 86 K. Temperatures outside 50 to 650 °C count as those ends, and without graphite 9 of the 15 precursors didn't decompose below 650 °C. Most of the processes that grew the metal burn the ligands of Ru, Rh or Ir, and none confirms the model's growth from a chloride, or of a silicide or an aluminide.", "Against the tabulated enthalpies of 26 whole reactions of 12 precursors (halides, carbonyls and RuO₄), for each molecule of precursor, the mean absolute error was 1.57 eV (47% of the mean size) in rev-vdW-DF2, 1.59 (47%) in r²SCAN+rVV10, 1.94 (57%) in optB88-vdW and 1.76 (52%) in RPBE. Every one was too far uphill in every method, so the methods' spread doesn't show this error. VASP repeated three of them in all but RPBE, and was a further 0.05 to 0.36 eV uphill (2% to 13% of the error). In rev-vdW-DF2, 93 differences between them of over 0.3 eV (5.1 on average) were 15% off, and 95% had the right sign. So rev-vdW-DF2 missed our pass mark (0.5 eV and 15%). For 3 that burn two precursors' ligands, the mean absolute error was 5.53 eV (8.9% of the mean size) in rev-vdW-DF2, 4.46 (7.1%) in r²SCAN+rVV10, 5.67 (9.1%) in optB88-vdW and 4.88 (7.8%) in RPBE. So rev-vdW-DF2 missed our pass mark (the same).", "Against 15 barriers of small molecules on Ru, Rh, Ir and NiAl, derived from measurements (three are those of functionals that match molecular beams, one of them RPBE), the mean absolute error was 0.41 eV (46% of the mean size) in rev-vdW-DF2, 0.50 (55%) in r²SCAN+rVV10, 0.35 (39%) in optB88-vdW and 0.16 (18%) in RPBE. On average rev-vdW-DF2 put the 7 from the gas 0.56 eV (77%) too low, the 5 splittings on the surface 0.29 eV (31%) too low and the 3 recombinations 0.28 eV (22%) too high. In rev-vdW-DF2, 29 differences between them of over 0.2 eV (0.87 on average) were 58% off, and 86% had the right sign. So rev-vdW-DF2 missed our pass mark (0.2 eV and 25%, with differences under 50% off and 85% right in sign). RPBE met it. Trends between faces are barely tested. No measured case had a halogen, a precursor or a large ligand, or was on Mo or a silicide.", "Against 9 binding energies of H, O and small molecules on Ru, Rh and Ir, derived from measurements, the mean absolute error was 0.33 eV (29% of the mean size) in rev-vdW-DF2, 0.49 (43%) in r²SCAN+rVV10, 0.33 (29%) in optB88-vdW and 0.29 (25%) in RPBE. In rev-vdW-DF2, all of them were too strong. RPBE's error is mostly that of NH₃ and two alkanes, which it binds too weakly or not at all. In rev-vdW-DF2, 7 differences between them of over 0.2 eV (0.61 on average) were 25% off, and 100% had the right sign. So rev-vdW-DF2 missed our pass mark (0.2 eV and 25%, with differences under 50% off and 85% right in sign). Trends between faces are barely tested. No measured case had a halogen, a precursor or a large ligand, or was on Mo or a compound."], "this_network": {"fragments": 89, "steps": {"with a saddle": 133, "with no saddle on their lowest proposed path": 2, "with an estimated top": 6, "dropped, since a fragment of theirs falls apart by itself": 1}, "layers": 18}, "how_steps_are_given": "Each functional's list is the reaction energy and the barrier (electronic, in eV), and log10 of the rate constant per second at 200, 300 and 400 °C. All are for the bare face, and count from reactants that lie apart, so crowding changes them. A rate is the constant times each reactant's coverage, and a landing's is for one site at its dose's pressure. The bonds and the prefactor are rev-vdW-DF2's, and the prefactor goes with the electronic barrier at 300 °C. The lists of fastest steps rank only scissions, chosen transfers and desorption, and not additions or most other reverse steps, which may be faster.", "cycle": {"simulation": "rev-vdW-DF2's at 525 °C", "outcome": "self-limited growth, with solid MoC favoured", "its last cycle's balance for each Mo atom, to two figures, without traces but with side reactions, which an endless supply of gas can make huge": "MoHCp(CO)3(g) + 200 NH3(g) → Mo(s) + 0.08 CpH(g) + 4.6 HCN(g) + 3 CO(g) + 300 H2(g) + 99 N2(g)", "route": "One closed route along that cycle's net flows, for one unit of Mo. Others run beside it, so its net reaction needn't be the balance.", "net": {"reaction": "MoHCp(CO)3(g) + 5 NH3(g) → Mo(s) + 5 HCN(g) + 3 CO(g) + 8 H2(g)", "electronic energy, and free energy at 200, 300 and 400 °C with each gas at 1 bar, in eV": {"rev-vdW-DF2": [12.93, 4.49, 3.13, 1.76], "r²SCAN+rVV10": [14.24, 5.8, 4.44, 3.06], "optB88-vdW": [12.33, 3.89, 2.53, 1.15], "RPBE": [11.97, 3.53, 2.18, 0.8]}, "agreement": "The functionals agree on the sign at 300 °C, where they differ by up to 2.26 eV, or 74% of its mean size.", "by_other_methods": {"about": "Enthalpy at 298 K, partly from measurement. The gases and the solid's free atoms are in each method, in Gaussians, with rev-vdW-DF2's vibrations. The atoms condense by their elements' measured enthalpies of sublimation (CRC Handbook, 2000), and a compound forms from its elements in rev-vdW-DF2. It has no spin–orbit coupling, whose lowering of a heavy atom would put deposition further downhill. No rate or simulation uses it. Against the tabulated enthalpies of 12 reductions of gaseous halides and oxides by H₂, the mean absolute error was 0.46 eV (20% of the mean size) in ωB97M-V, 0.55 (23%) in ωB97M(2) and 0.35 (15%) in CCSD(T). So ωB97M-V missed our pass mark (0.5 eV and 15%). On the 26 reactions by which the slabs' methods were checked, the mean absolute error was 0.72 eV (21% of the mean size) in ωB97M-V, 0.85 (25%) in ωB97M(2) and 0.32 (9.4%) in CCSD(T). On the 3 that burn ligands, the mean absolute error was 1.68 eV (2.7% of the mean size) in ωB97M-V, 1.68 (2.7%) in ωB97M(2) and 0.32 (2.1%) in CCSD(T) (on the 1 that gave a value). No scored case had Rh or Ir.", "enthalpy_at_25_°C_eV": {"CCSD(T)": 9.13, "ωB97M-V": 9.52, "ωB97M(2)": 9.79}}}, "doses": [{"dose": "MoHCp(CO)3", "sum": "MoHCp(CO)3(g) → Mo(s) + 3 CO(g) + 3 H2(g) + 2 C2* + C*", "steps": [{"step": "MoHCp(CO)3(g) → MoHCp(CO)3*", "rev-vdW-DF2": [-5.47, 0.0, 3.7, 3.7, 3.6], "r²SCAN+rVV10": [-5.98, 0.0, 3.7, 3.7, 3.6], "optB88-vdW": [-5.23, 0.0, 3.7, 3.7, 3.6], "RPBE": [-2.89, 0.0, 3.7, 3.7, 3.6]}, {"step": "MoHCp(CO)3* → MoCp(CO)3* + H*, with no saddle by assumption", "note": "Many starts of MoHCp(CO)3* fell apart as they relaxed on the learned potential PET-MAD, so the simulation lets it split and rejoin with no saddle, beside any path that has one. DFT didn't test that.", "reaction_energy_eV": {"rev-vdW-DF2": -1.09, "r²SCAN+rVV10": -1.2, "optB88-vdW": -1.07, "RPBE": -1.14}}, {"step": "MoCp(CO)3* → MoCp(CO)2* + CO*", "rev-vdW-DF2": [0.14, 0.48, 8.3, 9.2, 9.8], "r²SCAN+rVV10": [0.05, 0.49, 8.3, 9.2, 9.8], "optB88-vdW": [0.1, 0.46, 8.5, 9.4, 10.0], "RPBE": [0.01, 0.44, 8.8, 9.6, 10.2], "bonds_at_the_saddle": "Mo–C 2.69 Å", "log10_prefactor": 13.4}, {"step": "CO* → CO(g)", "times": "3", "rev-vdW-DF2": [1.97, 1.97, -4.7, -1.1, 1.4], "r²SCAN+rVV10": [2.17, 2.17, -6.7, -2.8, -0.1], "optB88-vdW": [1.91, 1.91, -4.0, -0.5, 1.8], "RPBE": [1.45, 1.45, 0.9, 3.5, 5.3], "log10_prefactor": 16.2}, {"step": "MoCp(CO)2* + H* → MoHCp(CO)2*", "rev-vdW-DF2": [0.35, 0.41, 8.5, 9.3, 9.9], "r²SCAN+rVV10": [0.42, 0.51, 7.5, 8.4, 9.1], "optB88-vdW": [0.37, 0.43, 8.3, 9.2, 9.7], "RPBE": [0.36, 0.36, 8.5, 9.3, 9.9], "bonds_at_the_saddle": "Mo–H 2.29 Å", "log10_prefactor": 12.9}, {"step": "MoHCp(CO)2* → MoHCp(CO)* + CO*", "rev-vdW-DF2": [0.32, 0.45, 8.3, 9.2, 9.7], "r²SCAN+rVV10": [0.26, 0.45, 8.3, 9.2, 9.8], "optB88-vdW": [0.24, 0.41, 8.7, 9.5, 10.0], "RPBE": [0.06, 0.41, 8.8, 9.5, 10.1], "bonds_at_the_saddle": "Mo–C 2.60 Å", "log10_prefactor": 13.1}, {"step": "MoHCp(CO)* → MoH(Cp)* + CO*", "note": "Its top isn't a converged saddle, but is held where a learned potential's was. In DFT further bonds parted beyond its top.", "rev-vdW-DF2": [0.61, 0.95, 3.4, 5.2, 6.4], "r²SCAN+rVV10": [0.66, 0.96, 3.2, 5.0, 6.3], "optB88-vdW": [0.7, 0.91, 3.9, 5.6, 6.7], "RPBE": [1.02, 1.02, 3.6, 5.4, 6.6], "log10_prefactor": 13.5}, {"step": "MoH(Cp)* → Mo(Cp)* + H*", "rev-vdW-DF2": [0.06, 0.33, 9.8, 10.4, 10.8], "r²SCAN+rVV10": [0.04, 0.34, 9.7, 10.3, 10.7], "optB88-vdW": [0.07, 0.36, 9.4, 10.1, 10.5], "RPBE": [0.06, 0.35, 9.6, 10.2, 10.6], "bonds_at_the_saddle": "Mo–H 2.90 Å", "log10_prefactor": 13.3}, {"step": "Mo(Cp)* → Mo* + (Cp)*", "rev-vdW-DF2": [-0.03, 0.15, 11.0, 11.3, 11.5], "r²SCAN+rVV10": [-0.05, 0.18, 10.7, 11.1, 11.3], "optB88-vdW": [-0.07, 0.11, 11.4, 11.7, 11.9], "RPBE": [-0.12, 0.11, 11.4, 11.6, 11.8], "bonds_at_the_saddle": "Mo–C 3.27 Å", "log10_prefactor": 12.6}, {"step": "(Cp)* → CHCHCHCHCH*", "rev-vdW-DF2": [-0.53, 0.63, 6.7, 7.8, 8.6], "r²SCAN+rVV10": [-0.61, 0.65, 6.6, 7.7, 8.5], "optB88-vdW": [-0.52, 0.66, 6.4, 7.6, 8.4], "RPBE": [-0.46, 0.69, 6.2, 7.4, 8.2], "bonds_at_the_saddle": "C–C 2.00 Å", "log10_prefactor": 13.4}, {"step": "CHCHCHCHCH* → CHCHCCHCH* + H*", "rev-vdW-DF2": [-0.44, 0.43, 10.5, 11.0, 11.4], "r²SCAN+rVV10": [-0.53, 0.4, 10.7, 11.2, 11.6], "optB88-vdW": [-0.42, 0.48, 9.9, 10.5, 11.0], "RPBE": [-0.38, 0.49, 9.8, 10.5, 10.9], "bonds_at_the_saddle": "C–H 1.54 Å", "log10_prefactor": 14.8}, {"step": "CHCHCCHCH* → CHCHC* + C2H2*", "rev-vdW-DF2": [-0.74, 0.59, 7.0, 8.1, 8.9], "r²SCAN+rVV10": [-0.89, 0.61, 6.8, 7.9, 8.7], "optB88-vdW": [-0.68, 0.65, 6.4, 7.6, 8.4], "RPBE": [-0.75, 0.61, 6.9, 8.0, 8.8], "bonds_at_the_saddle": "C–C 1.98 Å", "log10_prefactor": 13.3}, {"step": "CHCHC* → CHC* + CH*", "rev-vdW-DF2": [-0.91, 0.38, 9.2, 9.9, 10.3], "r²SCAN+rVV10": [-1.03, 0.37, 9.4, 10.0, 10.4], "optB88-vdW": [-0.91, 0.4, 9.0, 9.7, 10.2], "RPBE": [-0.94, 0.39, 9.2, 9.8, 10.3], "bonds_at_the_saddle": "C–C 1.86 Å", "log10_prefactor": 13.2}, {"step": "C2H2* → CHC* + H*", "rev-vdW-DF2": [-0.03, 1.07, 3.5, 5.3, 6.5], "r²SCAN+rVV10": [-0.08, 1.12, 3.0, 4.8, 6.1], "optB88-vdW": [-0.01, 1.1, 3.2, 5.0, 6.3], "RPBE": [0.01, 1.12, 3.0, 4.9, 6.2], "bonds_at_the_saddle": "C–H 1.69 Å", "log10_prefactor": 14.7}, {"step": "CHC* → C2* + H*", "times": "2", "rev-vdW-DF2": [-0.15, 1.0, 3.8, 5.5, 6.6], "r²SCAN+rVV10": [-0.21, 1.02, 3.6, 5.3, 6.5], "optB88-vdW": [-0.14, 1.05, 3.3, 5.1, 6.3], "RPBE": [-0.1, 1.05, 3.3, 5.0, 6.3], "bonds_at_the_saddle": "C–H 1.39 Å", "log10_prefactor": 14.3}, {"step": "CH* → C* + H*", "rev-vdW-DF2": [-0.01, 1.11, 2.3, 4.2, 5.5], "r²SCAN+rVV10": [-0.03, 1.18, 1.5, 3.5, 4.9], "optB88-vdW": [0.04, 1.17, 1.6, 3.6, 5.0], "RPBE": [0.16, 1.24, 0.9, 3.0, 4.5], "bonds_at_the_saddle": "C–H 1.53 Å", "log10_prefactor": 13.9}, {"step": "2 H* → H2*, with no saddle by assumption", "times": "3", "note": "Many starts of H2* fell apart as they relaxed on the learned potential PET-MAD, so the simulation lets it split and rejoin with no saddle, beside any path that has one. DFT didn't test that.", "reaction_energy_eV": {"rev-vdW-DF2": 1.01, "r²SCAN+rVV10": 1.13, "optB88-vdW": 0.99, "RPBE": 0.95}}, {"step": "H2* → H2(g)", "times": "3", "rev-vdW-DF2": [0.4, 0.4, 10.5, 11.1, 11.6], "r²SCAN+rVV10": [0.49, 0.49, 9.5, 10.3, 10.9], "optB88-vdW": [0.35, 0.35, 11.0, 11.6, 11.9], "RPBE": [0.21, 0.21, 12.6, 12.8, 13.0], "log10_prefactor": 14.7}, {"step": "Mo* → Mo(s)", "reaction_energy_eV": {"rev-vdW-DF2": -1.12, "r²SCAN+rVV10": -1.18, "optB88-vdW": -1.03, "RPBE": -0.99}}]}, {"dose": "NH3", "sum": "5 NH3(g) + 2 C2* + C* → 5 HCN(g) + 5 H2(g)", "steps": [{"step": "NH3(g) → NH3*", "times": "5", "rev-vdW-DF2": [-1.12, 0.0, 5.3, 5.2, 5.2], "r²SCAN+rVV10": [-1.21, 0.0, 5.3, 5.2, 5.2], "optB88-vdW": [-1.12, 0.0, 5.3, 5.2, 5.2], "RPBE": [-0.67, 0.0, 5.3, 5.2, 5.2]}, {"step": "C2* → 2 C*", "times": "2", "rev-vdW-DF2": [0.13, 1.78, -5.2, -2.0, 0.3], "r²SCAN+rVV10": [0.1, 1.82, -5.6, -2.3, 0.1], "optB88-vdW": [0.21, 1.78, -5.1, -1.9, 0.4], "RPBE": [0.35, 1.74, -4.7, -1.5, 0.7], "bonds_at_the_saddle": "C–C 2.06 Å", "log10_prefactor": 13.7}, {"step": "NH3* → NH2* + H*", "times": "5", "rev-vdW-DF2": [-0.83, 0.76, 5.8, 6.9, 7.7], "r²SCAN+rVV10": [-0.9, 0.78, 5.7, 6.8, 7.6], "optB88-vdW": [-0.82, 0.82, 5.2, 6.4, 7.3], "RPBE": [-0.65, 0.92, 4.1, 5.5, 6.5], "bonds_at_the_saddle": "N–H 1.33 Å", "log10_prefactor": 13.6}, {"step": "NH2* → NH* + H*", "times": "5", "rev-vdW-DF2": [-0.92, 0.52, 9.3, 10.0, 10.5], "r²SCAN+rVV10": [-1.03, 0.5, 9.5, 10.1, 10.6], "optB88-vdW": [-0.89, 0.59, 8.5, 9.3, 9.9], "RPBE": [-0.81, 0.62, 8.2, 9.1, 9.7], "bonds_at_the_saddle": "N–H 1.27 Å", "log10_prefactor": 14.5}, {"step": "NH* → H* + N*", "times": "5", "rev-vdW-DF2": [-0.2, 1.16, 2.6, 4.5, 5.9], "r²SCAN+rVV10": [-0.25, 1.21, 2.1, 4.1, 5.5], "optB88-vdW": [-0.2, 1.22, 2.0, 4.0, 5.4], "RPBE": [-0.2, 1.19, 2.4, 4.3, 5.7], "bonds_at_the_saddle": "N–H 1.30 Å", "log10_prefactor": 14.8}, {"step": "C* + N* → CN*", "times": "5", "rev-vdW-DF2": [0.51, 1.96, -7.7, -4.1, -1.5], "r²SCAN+rVV10": [0.58, 2.09, -9.1, -5.2, -2.5], "optB88-vdW": [0.52, 1.95, -7.5, -4.0, -1.4], "RPBE": [0.43, 1.84, -6.4, -3.0, -0.6], "bonds_at_the_saddle": "C–N 1.88 Å", "log10_prefactor": 13.2}, {"step": "CN* + H* → HCN*", "times": "5", "rev-vdW-DF2": [0.12, 1.24, 0.5, 2.8, 4.4], "r²SCAN+rVV10": [0.18, 1.32, -0.4, 2.1, 3.8], "optB88-vdW": [0.11, 1.25, 0.4, 2.7, 4.3], "RPBE": [0.08, 1.24, 0.5, 2.8, 4.4], "bonds_at_the_saddle": "C–H 1.65 Å", "log10_prefactor": 13.7}, {"step": "HCN* → HCN(g)", "times": "5", "rev-vdW-DF2": [3.36, 3.36, -18.3, -12.1, -7.8], "r²SCAN+rVV10": [3.65, 3.65, -21.4, -14.7, -10.0], "optB88-vdW": [3.23, 3.23, -16.9, -11.0, -6.8], "RPBE": [2.58, 2.58, -9.9, -5.2, -1.9], "log10_prefactor": 17.4}, {"step": "2 H* → H2*, with no saddle by assumption", "times": "5", "values": "as above"}, {"step": "H2* → H2(g)", "times": "5", "values": "as above"}]}]}, "competing_reactions": {"fastest_steps_of_each_reactant_and_ligand": {"MoHCp(CO)3*": [{"step": "MoHCp(CO)3* → MoCp(CO)3* + H*", "rev-vdW-DF2": [-1.09, 0.01, 13.0, 13.1, 13.1], "r²SCAN+rVV10": [-1.2, 0.01, 13.0, 13.1, 13.1], "optB88-vdW": [-1.07, 0.01, 13.0, 13.1, 13.1], "RPBE": [-1.14, 0.01, 13.0, 13.1, 13.1], "bonds_at_the_saddle": "Mo–H 2.08 Å", "log10_prefactor": 13.1}, {"step": "MoHCp(CO)3* → MoHCp(CO)2* + CO*", "rev-vdW-DF2": [-0.61, 0.03, 12.3, 12.3, 12.4], "r²SCAN+rVV10": [-0.73, 0.01, 12.5, 12.5, 12.5], "optB88-vdW": [-0.61, 0.02, 12.4, 12.5, 12.5], "RPBE": [-0.77, 0.01, 12.5, 12.5, 12.5], "bonds_at_the_saddle": "Mo–C 2.45 Å", "log10_prefactor": 12.6}, {"step": "MoHCp(CO)3* → MoH(cyclo[CCHCHCHCH])(CO)3* + H*", "rev-vdW-DF2": [-0.04, 1.72, -2.4, 0.5, 2.5], "r²SCAN+rVV10": [-0.1, 1.82, -3.5, -0.4, 1.8], "optB88-vdW": [0.06, 1.82, -3.4, -0.3, 1.8], "RPBE": [0.2, 2.03, -5.7, -2.2, 0.2], "bonds_at_the_saddle": "C–H 1.54 Å", "log10_prefactor": 15.6}, {"step": "MoHCp(CO)3* → MoHCp(CO)3(g)", "rev-vdW-DF2": [5.47, 5.47, -38.0, -27.7, -20.6], "r²SCAN+rVV10": [5.98, 5.98, -43.4, -32.2, -24.4], "optB88-vdW": [5.23, 5.23, -35.4, -25.6, -18.8], "RPBE": [2.89, 2.89, -10.5, -5.0, -1.2], "log10_prefactor": 20.4}], "NH3*": [{"step": "NH3* + N* → NH2* + NH*", "rev-vdW-DF2": [-0.63, 0.58, 7.3, 8.1, 8.7], "r²SCAN+rVV10": [-0.65, 0.62, 7.0, 7.8, 8.4], "optB88-vdW": [-0.62, 0.6, 7.1, 7.9, 8.5], "RPBE": [-0.45, 0.7, 6.1, 7.1, 7.8], "bonds_at_the_saddle": "N–H 1.22 Å, N–H 1.45 Å", "log10_prefactor": 13.2}, {"step": "NH3* → NH2* + H*", "values": "as above"}, {"step": "NH3* → NH3(g)", "rev-vdW-DF2": [1.12, 1.12, 4.3, 6.2, 7.5], "r²SCAN+rVV10": [1.21, 1.21, 3.3, 5.4, 6.8], "optB88-vdW": [1.12, 1.12, 4.3, 6.2, 7.4], "RPBE": [0.67, 0.67, 9.1, 10.2, 10.8], "log10_prefactor": 16.0}], "(Cp)*": [{"step": "(Cp)* → CHCHCHCHCH*", "values": "as above"}, {"step": "(Cp)* → cyclo[CCHCHCHCH]* + H*", "rev-vdW-DF2": [-0.31, 0.75, 6.2, 7.3, 8.2], "r²SCAN+rVV10": [-0.41, 0.75, 6.2, 7.4, 8.2], "optB88-vdW": [-0.29, 0.8, 5.7, 6.9, 7.8], "RPBE": [-0.27, 0.78, 5.9, 7.1, 8.0], "bonds_at_the_saddle": "C–H 1.51 Å", "log10_prefactor": 14.0}], "CO*": [{"step": "CO* → C* + O*", "rev-vdW-DF2": [-1.73, 0.83, 3.9, 5.4, 6.4], "r²SCAN+rVV10": [-1.88, 0.9, 3.1, 4.7, 5.8], "optB88-vdW": [-1.71, 0.82, 4.0, 5.4, 6.4], "RPBE": [-1.4, 1.03, 1.8, 3.6, 4.9], "bonds_at_the_saddle": "C–O 1.88 Å", "log10_prefactor": 12.7}, {"step": "CO* → CO(g)", "values": "as above"}]}, "the_precursor_alone": {"about": "One dose and purge of the precursor on the clean face at 400 °C, in rev-vdW-DF2's simulation.", "gases_given_off_less_taken_up_per_nm2": {"CO(g)": 8.3, "H2(g)": 7.2, "MoHCp(CO)3(g)": -3.1, "CpH(g)": 0.72, "C2H2(g)": 0.03}, "left_on_each_nm2": {"C2*": 6.2, "O*": 1.1, "C*": 0.82}, "one_of_its_routes": "MoHCp(CO)3(g) → Mo(s) + CpH(g) + 3 CO(g)", "steps": [{"step": "MoHCp(CO)3(g) → MoHCp(CO)3*", "values": "as above"}, {"step": "MoHCp(CO)3* → MoCp(CO)3* + H*, with no saddle by assumption", "values": "as above"}, {"step": "MoCp(CO)3* → MoCp(CO)2* + CO*", "values": "as above"}, {"step": "MoCp(CO)2* + H* → MoHCp(CO)2*", "values": "as above"}, {"step": "MoHCp(CO)2* → MoHCp(CO)* + CO*", "values": "as above"}, {"step": "MoHCp(CO)* → MoH(Cp)* + CO*", "values": "as above"}, {"step": "MoH(Cp)* → Mo(Cp)* + H*", "values": "as above"}, {"step": "Mo(Cp)* → Mo* + (Cp)*", "values": "as above"}, {"step": "(Cp)* + H* → CpH*", "rev-vdW-DF2": [0.68, 0.93, 3.5, 5.2, 6.4], "r²SCAN+rVV10": [0.73, 0.98, 2.9, 4.7, 6.0], "optB88-vdW": [0.66, 0.98, 3.0, 4.7, 6.0], "RPBE": [0.63, 0.95, 3.3, 5.0, 6.2], "bonds_at_the_saddle": "C–H 1.48 Å", "log10_prefactor": 13.3}, {"step": "CpH* → CpH(g)", "rev-vdW-DF2": [2.52, 2.52, -8.9, -4.2, -0.9], "r²SCAN+rVV10": [2.81, 2.81, -12.0, -6.7, -3.1], "optB88-vdW": [2.36, 2.36, -7.2, -2.8, 0.3], "RPBE": [1.12, 1.12, 6.1, 8.1, 9.6], "log10_prefactor": 18.0}, {"step": "CO* → CO(g)", "times": "3", "values": "as above"}, {"step": "Mo* → Mo(s)", "values": "as above"}]}, "by_thermodynamics": {"about": "Each reactant's most favourable overall reaction by itself or with the film, whatever its rate, among the calculated solids and this network's gases, by rev-vdW-DF2's free energy at 300 °C.", "MoHCp(CO)3": {"reaction": "33/2 Mo(s) + MoHCp(CO)3(g) → 8 Mo2C(s) + 3/2 MoO2(s) + 3 H2(g)", "electronic energy, and free energy at 200, 300 and 400 °C with each gas at 1 bar, in eV": {"rev-vdW-DF2": [-9.75, -10.88, -10.96, -11.05], "r²SCAN+rVV10": [-9.44, -10.58, -10.65, -10.75], "optB88-vdW": [-9.63, -10.77, -10.84, -10.93], "RPBE": [-5.79, -6.93, -7.0, -7.09]}, "agreement": "The functionals agree on the sign at 300 °C, where they differ by up to 3.96 eV, or 40% of its mean size."}, "NH3": {"reaction": "2 Mo(s) + NH3(g) → Mo2N(s) + 3/2 H2(g)", "electronic energy, and free energy at 200, 300 and 400 °C with each gas at 1 bar, in eV": {"rev-vdW-DF2": [-0.29, -0.78, -0.82, -0.86], "r²SCAN+rVV10": [-0.12, -0.61, -0.64, -0.69], "optB88-vdW": [-0.35, -0.84, -0.88, -0.92], "RPBE": [0.37, -0.12, -0.16, -0.2]}, "agreement": "The functionals agree on the sign at 300 °C, where they differ by up to 0.72 eV, or 115% of its mean size."}}, "decomposition_in_the_gas": {"method": "Single points in Gaussian bases in our DFT code, on PBE0-D3(BJ) structures, for the single steps that a search with the learned potential OrbMol-v2 found likeliest. Saddles have transition-state theory's rates, and bonds that break without one a ceiling, from rejoining at every collision. The rates are for 10 Pa of the vapour in 100 Pa of N2, and are forward ones alone, so less is lost where the products rejoin. Surfaces, chains and routes of several steps aren't counted, and can be far faster. Against 5 measured rates of silanes' and aluminium alkyls' eliminations at high pressure, the rates were off by a mean factor of 18.1 in ωB97M-V, 19.8 in PBE0-D3(BJ) and 86.0 in r²SCAN-D4. As free-energy barriers, in ωB97M-V, 8 differences between them of over 0.2 eV (0.68 on average) were 29% off, and 100% had the right sign. So ωB97M-V missed our pass mark (tenfold, with differences under 50% off and 85% right in sign). No transition metal's rate was checked, nor the slowing at low pressure. These rates aren't in the simulation.", "MoHCp(CO)3": {"fastest_at_400_°C": "MoHCp(CO)3 → MoHCp(CO)2 + CO", "log10 of a ceiling on the calculated channels' forward rate per second at 200, 300 and 400 °C": {"ωB97M-V": [-4.3, -0.5, 2.2], "PBE0-D3(BJ)": [-7.6, -3.2, -0.1], "r²SCAN-D4": [-8.1, -3.6, -0.4], "ωB97M(2)": [-6.0, -1.8, 1.1], "CCSD(T)": [-5.2, -1.2, 1.6]}}, "NH3": {"fastest_at_400_°C": "NH3 → NH2 + H", "log10 of a ceiling on the calculated channels' forward rate per second at 200, 300 and 400 °C": {"ωB97M-V": [-38.2, -29.6, -23.6], "PBE0-D3(BJ)": [-36.8, -28.6, -22.7], "r²SCAN-D4": [-36.3, -28.1, -22.3], "ωB97M(2)": [-38.4, -29.8, -23.8], "CCSD(T)": [-37.9, -29.4, -23.5]}}}}, "simulated_growth": {"about": "Simulated every 25 °C. Growth is the metal's atoms a nm² in the last cycle, and counts from 0.15. It's unlimited, as in chemical vapour deposition, if it's over 30 or if a dose of the precursor by itself still deposits over a quarter as much after 200 to 1,900 s of it, on the shared steps, which lack any traps or routes that this cycle's add. That deposit may then still be changing, by tenfold or more. What one reactant deposits otherwise is named at about that share, and etching is a net loss of the metal. Such rates assume an endless supply of gas. Self-limited growth needn't be saturated, since the cycle may clear the residues that stop a reactant by itself. A window is where growth is self-limited, the metal's share of the deposit is within 9 at.% of the film's, the precursor doesn't go on depositing with its residues, and no foreign solid is named. One is named only if it's favoured at the end of every dose (in unlimited growth, of the precursor's), among the elements and the incomplete set of compounds, nearly all binary, that were calculated. The face also has to hold over one atom a nm² of each of its foreign elements, even if only in whole ligands, so a solid may be favoured within a window too. Of several, the one that gains most for each of its atoms is named, though another may be more stable. Wherever growth passed those tests as self-limited, up to five cycles were also run with the precursor's dose 100 times as long, and likewise with that of any co-reactant with Al or Zn. The precursor's part of a deposit is its metal, and that co-reactant's is all the rest. Unless that part was then under 4.5 atoms a nm², or under 7.5 times the usual growth, whole runs followed with the dose 10 and 100 times as long, and one that swings gives its mean. A rise from one length to the next is steep if each usual dose's length adds over 0.15 atoms a nm², and over a quarter of the usual growth. Growth doesn't count as self-limited where that part passes 45 atoms a nm² (80 for the precursor on a metal, with a co-reactant of Si or B, or with one of Al or Zn where the precursor alone deposits under 0.15) with or after a steep rise, even if it then levels off. Where the hundredfold dose gave under 45, but over 13.5 and over 22.5 times the usual growth, a dose 1,000 times as long was run too, which counts only if its own rise is steep. All those runs start from the clean face, which a longer dose can poison sooner, so a rise can be missed. The amounts are given up to 400 °C, and not for the further runs. All four functionals put every checked deposition from a halide, a carbonyl or RuO4 too far uphill, by about half of its enthalpy's mean size, so a lack of growth, or etching, may be false even where they agree.", "doubt": "The precursor's carbon has no sink in the model's main runs, so any that stays shuts the face, and limits the growth by assumption. A lack of deposition by the precursor alone, or a window's upper end, is therefore no sign that it's stable. In the other limit, if its carbon can also become graphite with no barrier, which may be too easy, the precursor alone first goes on depositing at 250 °C in rev-vdW-DF2. Only bare C atoms and chains become graphite, so any other fragments can jam the face, and delay that by over 100 K.", "rev-vdW-DF2": {"outcomes": {"50 to 500 °C": "no growth of Mo, with solid C favoured", "525 to 650 °C": "self-limited growth, with solid MoC favoured"}, "°C": [100, 150, 200, 250, 300, 350, 400], "Mo in a cycle": [0, 0, 0, 0, 0.0066, 0.055, 0.14], "Mo from the precursor alone, with no sink for its carbon": [0, 0, 0.027, 0, 0, 0, 0], "Mo from the precursor alone, if its residues can form solids, and its carbon graphite, with no barrier": [0, 0, 0.021, 0.62, 7.1, 100, 1000], "still_changing_in_the_last_cycle": "200 °C", "earlier_cycles_that_did_grow_where_the_last_doesn't,_if_ten_or_more": {"225 °C": 10}, "C left in broken ligands by its first dose": [0, 0.014, 0.25, 3.3, 14, 14, 13], "at_400_°C_where_the_cycles_give_no_growth": {"left_on_each_nm2": {"N*": 8.5, "C2*": 6.3, "C*": 0.83, "CN*": 0.31}, "most_limiting_step": "NH3* + N* → NH2* + NH*, in the dose and purge of NH3. Its barrier on the bare face is 0.58 eV. Made ten times faster both ways, it raises the growth a few cycles later from 0.14 to 0.87, the most of 32 tried that pile up no residue. Over the last 20 of 200 more cycles the mean growth is 0.84 with that haste, and 0.13 without."}}, "r²SCAN+rVV10": {"outcomes": {"50 to 400 °C": "no growth of Mo, with solid C favoured", "425 to 550 °C": "self-limited growth, with solid C favoured", "575 to 650 °C": "self-limited growth, with solid MoC favoured"}, "°C": [100, 150, 200, 250, 300, 350, 400], "Mo in a cycle": [0, 0, 0.013, 0, 0, 0.015, 0.096], "Mo from the precursor alone, with no sink for its carbon": [0, 0, 0.0055, 0.027, 0, 0, 0], "Mo from the precursor alone, if its residues can form solids, and its carbon graphite, with no barrier": [0, 0, 0.0053, 0.14, 2.5, 32, 400], "C left in broken ligands by its first dose": [0, 0, 0.047, 0.86, 11, 14, 13], "at_400_°C_where_the_cycles_give_no_growth": {"left_on_each_nm2": {"N*": 9.7, "C2*": 6.2, "O*": 1.1, "C*": 0.37}, "most_limiting_step": "NH3* + N* → NH2* + NH*, in the dose and purge of NH3. Its barrier on the bare face is 0.62 eV. Made ten times faster both ways, it raises the growth a few cycles later from 0.096 to 0.35, the most of 32 tried that pile up no residue. Over the last 20 of 200 more cycles the mean growth is 0.35 with that haste, and 0.097 without."}}, "optB88-vdW": {"outcomes": {"50 to 400 °C": "no growth of Mo, with solid C favoured", "425 to 575 °C": "self-limited growth, with solid C favoured", "600 to 650 °C": "self-limited growth, with solid MoC favoured"}, "°C": [100, 150, 200, 250, 300, 350, 400], "Mo in a cycle": [0, 0.008, 0, 0, 0.017, 0.059, 0.13], "Mo from the precursor alone, with no sink for its carbon": [0, 0, 0.0061, 0, 0, 0, 0], "Mo from the precursor alone, if its residues can form solids, and its carbon graphite, with no barrier": [0, 0, 0.14, 3.4, 30, 79, 420], "still_changing_in_the_last_cycle": "175 °C", "earlier_cycles_that_did_grow_where_the_last_doesn't,_if_ten_or_more": {"200 °C": 11}, "C left in broken ligands by its first dose": [0, 0.023, 0.58, 13, 14, 14, 13], "at_400_°C_where_the_cycles_give_no_growth": {"left_on_each_nm2": {"N*": 8.1, "C2*": 6.3, "C*": 1.1, "CN*": 0.15}, "most_limiting_step": "NH3* + N* → NH2* + NH*, in the dose and purge of NH3. Its barrier on the bare face is 0.60 eV. Made ten times faster both ways, it raises the growth a few cycles later from 0.13 to 0.97, the most of 31 tried that pile up no residue. Over the last 20 of 200 more cycles the mean growth is 0.97 with that haste, and 0.13 without."}}, "RPBE": {"outcomes": {"50 °C": "no growth of Mo, with solid Mo2C favoured", "75 to 225 °C": "no growth of Mo, with solid C favoured", "250 °C": "no growth of Mo, with solid C favoured; the precursor by itself deposits more if its residues can form Mo2C", "275 to 300 °C": "no growth of Mo, with solid C favoured; the precursor by itself deposits more if its residues can form MoC", "325 to 650 °C": "no growth of Mo, with solid C favoured"}, "°C": [100, 150, 200, 250, 300, 350, 400], "Mo in a cycle": [0.0076, 0.011, 0, 0, 0, 0, 0], "Mo from the precursor alone, with no sink for its carbon": [0, 0.011, 0.01, 0, 0, 0, 0], "the same if its residues can form solids": [0, 0.018, 0.018, 0.36, 1.2, 0, 0.0056], "Mo from the precursor alone, if its residues can form solids, and its carbon graphite, with no barrier": [0, 0.35, 10, 170, 1000, 7200, 26000], "still_changing_in_the_last_cycle": "125 °C", "earlier_cycles_that_did_grow_where_the_last_doesn't,_if_ten_or_more": {"150 °C": 11, "175 °C": 12, "200 °C": 14}, "C left in broken ligands by its first dose": [0, 0.94, 12, 14, 14, 14, 14], "at_400_°C_where_the_cycles_give_no_growth": {"left_on_each_nm2": {"N*": 7.8, "C2*": 6.8, "C*": 0.56}, "most_limiting_step": "The face is still slowly filling with C, of which the doses remove less than they bring."}}, "rev-vdW-DF2, if every adsorbate crowds every other": {"50 to 650 °C": "no growth of Mo, with solid C favoured"}}, "one_simulated_cycle": {"about": "Cycle 6 of rev-vdW-DF2's simulation at 525 °C, on each nm². Only the largest amounts are given.", "doses": [{"dose": "MoHCp(CO)3", "gases_given_off_less_taken_up": {"CO(g)": 0.47, "H2(g)": 0.44, "MoHCp(CO)3(g)": -0.16, "N2(g)": 0.12, "CpH(g)": 0.013}, "left_after_its_purge": {"N*": 7.2, "C2*": 6.5, "C*": 1.2}}, {"dose": "NH3", "gases_given_off_less_taken_up": {"H2(g)": 48, "NH3(g)": -32, "N2(g)": 16, "HCN(g)": 0.72}, "left_after_its_purge": {"N*": 7.4, "C2*": 5.9, "C*": 1.9}}]}, "simulated_window_up_to_400_°C": {"rev-vdW-DF2": "none", "r²SCAN+rVV10": "none", "optB88-vdW": "none", "RPBE": "none", "agreement": "No functional has one.", "rev-vdW-DF2, if every adsorbate crowds every other": "none"}}